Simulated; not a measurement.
{"formula": "BaRh", "space_group": "R-3m", "property": "plasma frequency and Fermi velocity", "method": {"name": "r²SCAN+rVV10", "program": "The DFT code and BoltzTraP2 26.3.1", "known_error": "In our tests on 28 metals, its plasma frequencies missed the measured ones by 13% in the median and were mostly too high, most of all in the magnets Fe and FeSn, at 1.7 and 2.6 times the measured."}, "notes": ["BoltzTraP2 interpolated the bands from 169 irreducible k-points. The sums over the Fermi surface are at 300 K, without spin–orbit coupling. The plasma frequency is Drude's, unscreened. All electrons are taken to have one mean free path λ, which isn't calculated. Correlations that make electrons heavier are left out.", "These are the figures of the magnetic order that is given, and can change much with that order.", "The remaining notes are on the crystal's structure and ground state.", "r²SCAN+rVV10 can give a metal moments that are too large, or that the real one lacks, and can choose the wrong order."], "caution": "The crystal's structure or ground state is in some doubt; see the notes after the results.", "values": {"plasma_frequency_eV": 2.5, "rms_fermi_velocity_1e5_m_per_s": 2.8, "resistivity_times_mean_free_path_1e-16_ohm_m2": 26.3, "lowest_plasma_frequency_eV": 1.46, "highest_plasma_frequency_eV": 2.88, "resistivity_times_mean_free_path_along_best_axis_1e-16_ohm_m2": 19.0, "resistivity_times_mean_free_path_along_worst_axis_1e-16_ohm_m2": 115, "spin_polarisation_of_current_percent": 18}, "structure": {"cell": {"a": 4.386, "c": 25.394}, "sites": [["Ba", "6c", 0, 0, 0.0817], ["Rh", "6c", 0, 0, 0.3332]], "relaxed_in": "r²SCAN+rVV10", "starting_structure": "a calculated one from the Alexandria database"}, "ground_state": {"method": "r²SCAN+rVV10", "program": "dft", "energy_above_hull_meV_per_atom": 11, "magnetic_order": "ferromagnetic"}, "notes_on_the_results": {"notes": ["The plasma frequency is 2.88 eV in the ab plane and 1.46 along c, with a root mean square of 2.50.", "The resistivity times λ is 19.0 × 10⁻¹⁶ Ω m² in the ab plane and 115 along c, with a harmonic mean of 26.3.", "The mean plasma frequency is 1.92 eV for the majority spin and 1.61 eV for the minority spin, which add in squares. In these sums the two spins have 0.22 and 0.86 states per eV and atom, with root-mean-square velocities of 4.76 and 2.01 × 10⁵ m/s. With one relaxation time, the current's spin polarisation is 18%, in favour of the majority spin.", "The remaining notes are on the crystal's structure and ground state.", "The ground state leaves out spin–orbit coupling, which is strong on Rh, and can change or remove the moments, and with them the order and any gap."]}, "run_times": {"this_property": ["r²SCAN+rVV10 single point with band energies, 3 runs (4 atoms, 1,936 k-points, spin-polarised): from 23 s (bands at 66 k-points) to 31 s (bands at 169 k-points) on 16 vCPUs (AMD EPYC), summing to 83 s.", "BoltzTraP2, band interpolation and Boltzmann transport, 2 runs (4 atoms, 10 bands): 9 s (66 irreducible k-points) and 10 s (169 irreducible k-points) on 4 vCPUs (AMD EPYC).", "Together these used 23 vCPU-minutes."]}}